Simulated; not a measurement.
{"formula": "BiSb3Te6", "space_group": "R-3m", "property": "doping limits", "method": {"name": "r²SCAN+rVV10 supercells of the charged native defects, at one k-point, corrected for their size, and set against HSE06's band edges", "program": "VASP 6.6.1, with our DFT code for the band edges and the permittivity, and pydefect 0.10.1 for the correction", "known_error": "Where two crystals' limits differed by 0.75 eV or more, the one with the lower value had reached the higher measured carrier density in 26 of 26 p-type pairs, mostly against three oxides, and 36 of 47 n-type ones, and in wide gaps the limits can be too hopeful by 0.7 eV or more."}, "notes": ["A limit is the Fermi level at which the first of these native defects costs nothing, and says nothing of whether a dopant dissolves or is shallow.", "The remaining notes are on the crystal's structure and ground state.", "The ground state's band edges weren't searched for again with spin–orbit coupling, so its gap with that may be too wide. The ground state's two gaps alone don't show whether spin–orbit coupling has inverted the bands.", "Without spin–orbit coupling, the gap in r²SCAN+rVV10 of a compound of Pb, Bi or Po can be far wider than the real one, as it is in PbTe and Bi₂Te₃.", "With spin–orbit coupling a gap in r²SCAN+rVV10 is usually too narrow, unless the bands are inverted, so it needn't be nearer the real one than the gap without."], "values": {"host_band_gap_eV": 0.52, "p_type_limit_above_valence_band_eV": -0.46, "n_type_limit_below_conduction_band_eV": 0.12, "growth_for_these_limits": "the best for each doping"}, "structure": {"cell": {"a": 8.628, "c": 31.106}, "sites": [["Bi", "6c", 0, 0, 0.3984], ["Sb", "18h", 0.1659, 0.8341, 0.9363], ["Te", "3a", 0, 0, 0], ["Te", "6c", 0, 0, 0.2162], ["Te", "9e", 0.5, 0, 0], ["Te", "18h", 0.1621, 0.8379, 0.1192]], "relaxed_in": "r²SCAN+rVV10", "starting_structure": "an ordered model of a disordered alloy, made by putting other elements into a structure from the Materials Project or the Crystallography Open Database and relaxing it with the learned potential PET-OMat"}, "ground_state": {"method": "r²SCAN+rVV10", "program": "our DFT code", "energy_above_hull_meV_per_atom": 0, "magnetic_order": "none"}, "notes_on_the_results": {"notes": ["The limits are from vacancies of Bi, Sb and Te; interstitial Bi, Sb and Te; the antisites Te on Bi, Te on Sb, Bi on Sb, Sb on Bi, Bi on Te and Sb on Te. Of the sites of Te, only three were calculated. Net charges are in brackets, with any spin. With its electrons paired, each is taken at its usual charges. Unpaired electrons are tried where one of those states has a level for them. A listed state needn't be the defect's stable one anywhere in the gap, and at a high charge may include carriers that the host traps beside it. The supercell has 60 atoms, and its images lie 11.5 Å apart. There, at one mean-value k-point, away from Γ, VASP relaxed 37 defect structures with PBEsol, and then, with r²SCAN+rVV10, each defect's best at each charge that it held. A relaxation stops, often at its first step in the second functional, once it is predicted to gain under 4 meV more in the first or 8 meV in the second, and that gain is counted. One that runs out of steps may have up to 50 meV left. The size correction (after Kumagai and Oba) uses a static permittivity of 26 to 154 by axis, from our DFT code's perturbation theory with r²SCAN. That functional gives this crystal a direct gap of only 0.39 eV, so the permittivity is a rough one, from a coarse k-mesh that avoids the points of high symmetry.", "Aligned by the mean electrostatic potential, HSE06's valence-band top lies 0.12 eV below r²SCAN+rVV10's, and its conduction-band bottom 0.04 eV above r²SCAN+rVV10's, whose gap is 0.36 eV with the supercell's settings. These values leave out spin–orbit coupling, which narrows the ground state's gap by 0.20 eV. The chemical potentials are bounded by the crystal's competing phases, calculated in our DFT code with r²SCAN+rVV10 at 0 K. Any lower form of its own formula is ignored.", "p-type limit: −0.46 eV, counted from the valence-band top into the gap, and so inside the band. Only with the Fermi level there would interstitial Sb (3+) and Te on Sb (+) cost nothing. This is in the growth that favours p-type doping most, with chemical potentials, counted from the elements at 0 K, of −0.63 eV for Bi, −0.30 eV for Sb and −0.02 eV for Te, in equilibrium with solid Bi₂Te₃ from the Materials Project.", "In that growth, with the Fermi level at the valence-band top, the formation energies, in the order in which the donors would pin it, are 1.37 eV for interstitial Sb (3+), 0.46 eV for Te on Sb (+), 0.47 eV for Te on Bi (+), 1.48 eV for interstitial Bi (3+), 2.69 eV for interstitial Sb (5+), 2.43 eV for interstitial Sb (4+, spin 1/2), 1.37 eV for the Te vacancy (2+) and 2.09 eV for interstitial Bi (2+, spin 1/2). Where a defect costs more at a greater charge, by these energies it never takes that charge with the Fermi level in the gap. Interstitial Sb (3+) has 6 Te at 3.01 to 3.05 Å and 2 Bi at 3.52 Å.", "n-type limit: 0.12 eV, counted from the conduction-band bottom into the gap. With the Fermi level there, the Bi vacancy (3−) and Sb on Te (−) cost nothing. By HSE06's edges that is too near the edge to tell whether n-type doping is hindered. This is in the growth that favours n-type doping most, with chemical potentials, counted from the elements at 0 K, of −0.38 eV for Bi, −0.05 eV for Sb and −0.19 eV for Te, in equilibrium with solid Bi₂Te₃ from the Materials Project.", "In that growth, with the Fermi level at the conduction-band bottom, the formation energies, in the order in which the acceptors would pin it, are −0.35 eV for the Bi vacancy (3−), −0.12 eV for Sb on Te (−), −0.33 eV for the Sb vacancy (3−), 0.44 eV for the Te vacancy (3−, spin 1/2), 0.15 eV for Bi on Te (−), 1.17 eV for the Te vacancy (2−), 1.46 eV for the Te vacancy (−, spin 1/2) and 3.11 eV for interstitial Te (2−). Around the Bi vacancy (3−), its 6 nearest Te (at first 3.06 to 3.21 Å away) move about 0.1 Å inwards.", "Interstitial Bi (5+), interstitial Bi (4+), Bi on Sb (2+), Bi on Sb (+), Sb on Bi (2+) and Sb on Bi (+) are left out, since each doesn't hold that charge here, and takes electrons from the valence band or from distant atoms. Interstitial Te (−) is left out, since it doesn't hold that charge here, and gives electrons to the conduction band or to distant atoms. Whether a defect holds a charge was tested only in PBEsol or r²SCAN, so a state that is left out might be held with the Fermi level between r²SCAN's band edge and HSE06's. The p-type limit lies beyond r²SCAN's own band edge, so such a state could pin the Fermi level sooner. A hole or an electron in a wide orbital that is made of a band's own states is taken to move with that band's edge from r²SCAN to HSE06. The formation energies above include that change, which is 0.04 eV for interstitial Bi (2+, spin 1/2), 0.24 eV for interstitial Sb (5+), 0.12 eV for interstitial Sb (4+, spin 1/2) and 0.08 eV for interstitial Te (2−)."]}, "run_times": {"this_property": ["Our DFT code, r²SCAN single point (20 atoms, 16 k-points): 11 s on 4 vCPUs (AMD EPYC).", "Our DFT code, r²SCAN single point (20 atoms, 108 k-points): 8 s on 16 vCPUs (AMD EPYC).", "Our DFT code, r²SCAN single point with band energies, 3 runs (20 atoms, 49 k-points): from 10 s (bands at 14 k-points) to 16 s (bands at 39 k-points) on 16 vCPUs (AMD EPYC), summing to 37 s.", "Our DFT code, r²SCAN single point with band energies (20 atoms, 36 k-points, bands at 4 k-points): 14 s on 4 vCPUs (AMD EPYC).", "Our DFT code, HSE06 single point with band energies (20 atoms, 25 k-points, bands at 5 k-points): 3.6 min on 32 vCPUs (AMD EPYC).", "Our DFT code, r²SCAN DFPT permittivity and Born charges with their ground state (20 atoms, 16 k-points): 5.5 min on 16 vCPUs (AMD EPYC).", "Our DFT code, r²SCAN DFPT Γ-point phonons with their ground state (20 atoms, 16 k-points): 32 min on 16 vCPUs (AMD EPYC).", "pydefect, finite-size charge corrections, 54 runs: 2 to 4 s each on 4 vCPUs, summing to 2.1 min.", "Its runs, timed or not, include those on the perfect crystal, and any on an element, but not those behind its hull of competing phases."]}}